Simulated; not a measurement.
{"formula": "SrCuIn", "space_group": "P2_1/m", "property": "optical response and colour of a metal", "method": {"name": "r²SCAN", "program": "dft", "known_error": "In our tests on 21 metals, its reflectance near 633 nm missed the measured one by 4 percentage points in the median, but by 19 to 28 in copper, TiN and AuAl₂, and in an earlier test by 38 in VN."}, "notes": ["The spectrum is that of independent particles, without local fields or spin–orbit coupling. The free electrons' damping isn't calculated, but taken as 0.1 eV. The transitions between bands are smeared by 0.1 eV, and their lifetimes, which would smooth peaks and dips, are left out.", "A reflectance is a flat surface's at normal incidence, and the colour is that of its mirror reflection in daylight. They and ε are means over polarisations. The film is free-standing and has that mean ε, and the sunlight is AM1.5G. The sphere is far smaller than the wavelength, and a value for a range is a mean over photon energy.", "r²SCAN puts the filled d bands of Cu too high, so any transitions from them begin too low, in a true metal by some tenths of an eV.", "The lowest plasmon is taken as the first energy at which ε₁ rises through zero with an ε₂ under 2, or under 5 if that zero is sharp. The strongest peak of energy loss can lie far higher. Over 8 eV ε₁ often grazes zero, so the plasmon can be many eV wide, and another zero could have counted. Its energy hasn't been tested against measurement."], "structure": {"cell": {"a": 5.027, "b": 4.405, "c": 7.313, "beta": 97.71}, "sites": [["Sr", "2e", 0.231, 0.25, 0.3272], ["Cu", "2e", 0.859, 0.25, 0.9764], ["In", "2e", 0.3341, 0.25, 0.8502]], "relaxed_in": "r²SCAN", "starting_structure": "a calculated one from the Alexandria database"}, "values": {"unscreened_plasma_energy_of_free_electrons_eV": 3.9, "least_unscreened_plasma_energy_over_polarisations_eV": 2.67, "polarisation_of_plasmon_and_onset": "in the direction in which the crystal conducts best", "lowest_plasmon_eV": 10.4, "interband_onset_eV": null, "reflectance_percent": {"450 nm": 49, "550 nm": 49, "633 nm": 57, "650 nm": 57}, "permittivity_at_633_nm": {"ε1": -4.8, "ε2": 15}, "interband_ε2": {"0.5 eV": 29, "0.75 eV": 27, "1 eV": 24, "1.25 eV": 22, "1.5 eV": 21, "2 eV": 14, "3 eV": 8.8, "5 eV": 3.8}, "plasmonic_quality_−ε1/ε2_at_633_nm": 0.32, "colour_CIELAB": {"L*": 77, "a*": 5, "b*": 2, "C*": 5}, "sunlight_absorbed_by_an_opaque_piece_percent": 43, "daylight_through_a_10_nm_film_percent": 35, "width_of_hyperbolic_range_eV": 0.0, "absorption_of_a_small_sphere_in_water_um2_per_um3": {"400 to 700 nm": 24, "700 to 1350 nm": 6.2}, "mean_interband_ε2_from_800_to_2500_nm": 24}, "ground_state": {"method": "r²SCAN", "program": "dft", "energy_above_hull_meV_per_atom": 63, "magnetic_order": "none"}, "notes_on_the_results": {"notes": ["The free electrons' plasma energy is 3.90 eV (4.6 perpendicular to the bc plane, 4.2 along b and 2.7 along c). The plasmon is given for light polarised in the direction in which the crystal conducts best. That polarisation's ε₁ first rises through zero at 2.36 eV, but with an ε₂ of 10 that is too damped to count as a plasmon. The lowest zero that is sharp, or has little loss, is the plasmon at 10.40 eV.", "For light polarised in the direction in which the crystal conducts best, the ε₂ of the transitions between bands is already over 1 at 0.3 eV, the lowest energy that is looked at, so no onset is given. A clear window, in which it stays under 1 just above the plasmon, is looked for only where the plasmon lies under 5 eV.", "At 633 nm, depending on the polarisation, the reflectance runs from 52 to 61%, a contrast of 9 points.", "The absorption of a small sphere of it in water has no strong, clear peak between 0.5 and 5 eV, but rises to 132 μm² per μm³ by 5 eV. The sphere's plasmon needs ε₁ near −3.5 and a small ε₂.", "From 0.46 eV to 1.87 eV, ε₁ is negative for one polarisation and positive for another, and that is the widest of several such stretches. But to count as hyperbolic it has to be larger in size than ε₂ in both, and no such range is 0.05 eV wide. Within that stretch it comes nearest at 1.40 eV, where ε is −11 + 17i perpendicular to the bc plane and 10 + 20i along c."]}, "run_times": {"this_property": ["r²SCAN single point with independent-particle optics (6 atoms, 350 k-points, 99 bands, k·p interpolation between the k-points): 2.7 min on 4 vCPUs (Intel Xeon)."]}}